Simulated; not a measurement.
{"formula": "BaSrO2", "space_group": "R-3m", "property": "point defect", "of": {"defect": "interstitial O"}, "method": {"name": "HSE06 supercell at one k-point, with the atoms held where r²SCAN left them after a search in PBEsol, and corrected for its size", "program": "VASP 6.6.1, with our DFT code for the band gap and the permittivities, and pydefect 0.10.1 for the correction", "known_error": "This sort of defect wasn't checked systematically, but donors' levels deeper than 0.1 eV were 0.3 eV from measured ones on average, and anion vacancies' 0.5 eV."}, "notes": ["Charges from +2 to −2 were calculated, in a supercell of 48 atoms whose images lie 10.0 Å apart. There, at one mean-value k-point, away from Γ, VASP relaxed 18 defect structures with PBEsol, and then, with r²SCAN, the best at each charge that the defect held. A relaxation stops, often at its first step in the second functional, once it is predicted to gain under 4 meV more in the first or 8 meV in the second, and that gain is counted. One that runs out of steps may have up to 50 meV left. The size correction (after Kumagai and Oba) uses a static permittivity of 28 to 29 by axis.", "Each charge's spin was chosen at a k-point that splits degenerate levels, and in PBEsol unless another came close there, so a higher one may be the true one. Only its likeliest places were calculated, so a lower one may have been missed. Only the nearest neighbours are listed, so longer bonds may be left out.", "The remaining notes are on the crystal's structure and ground state.", "The gap in r²SCAN is typically 20 to 30% too narrow, by our tests."], "caution": "Some of these results are doubtful; see the notes after them.", "structure": {"cell": {"a": 3.775, "c": 18.621}, "sites": [["Ba", "3a", 0, 0, 0], ["Sr", "3b", 0, 0, 0.5], ["O", "6c", 0, 0, 0.2448]], "relaxed_in": "r²SCAN", "starting_structure": "a calculated one from the Materials Project"}, "values": {"host_band_gap_eV": 4.0, "stable_charges": [0, -2], "transition_levels": [{"charges": "0/-2", "above_valence_band_eV": 2.65, "below_conduction_band_eV": 1.35}]}, "ground_state": {"method": "r²SCAN", "program": "our DFT code", "energy_above_hull_meV_per_atom": 23, "magnetic_order": "none"}, "notes_on_the_results": {"notes": ["VASP then ran HSE06 on five of the defect's structures and on the perfect cell, with the atoms held. Those are the states that were stable in r²SCAN or might become so, and the hybrid hasn't tested any other charge. The valence-band top is the perfect cell's highest level, moved by r²SCAN's step from its k-point to the true top, and the gap of 4.0 eV is HSE06's by our DFT code.", "A carrier is widely spread in the hybrid. In so small a cell its exchange with itself and the size correction then make its level too deep, so that isn't settled.", "A charge of +1 or +2 isn't counted, since its last carriers are probably the band's own, which only so small a cell holds near the defect.", "As the Fermi level rises through the gap, the defect's charge seems to go from +2 to +1, then 0, then −2. (+2/+1) isn't settled, and came out 0.03 eV above the valence-band top and 3.97 eV below the conduction-band bottom. (+1/0) isn't settled, and came out 0.08 eV above the valence-band top and 3.92 eV below the conduction-band bottom. (0/−2) lies 2.65 eV above the valence-band top and 1.35 eV below the conduction-band bottom. It takes more than one electron at once (negative U), and there the charge −1 lies 0.56 eV higher.", "Counting from the valence-band top, the study from r²SCAN's energies, in the same gap, has (0/−2) at 2.59 eV.", "At a charge of −2, it has 1 Sr at 2.26 Å and 3 Ba at 2.34 Å. At a charge of 0, it has 1 O at 1.45 Å, and one O atom has moved 0.8 Å away from it. At a charge of +1, with one unpaired electron and 32% of the atoms' spin on one O, it has 1 O at 1.44 Å, and one O atom has moved 0.7 Å away from it. At a charge of +2, with two unpaired electrons and 54% of the atoms' spin on four O, it has 1 O at 1.41 Å, and one O atom has moved 0.7 Å away from it.", "At a charge of +2, HSE06 leaves a force of 2.2 eV/Å, net of any in the perfect cell, on an atom, so that state might gain up to some tenths of an eV by relaxing. At a charge of +2 and +1 a carrier has a wide orbital, which in so small a cell gains up to 0.14 eV too much by exchange with itself, so it may be bound that much less.", "That near the valence-band top, and at so high a charge, (+2/+1) may not lie in the gap at all, given the error of the correction for the cell's size.", "HSE06 often makes so wide a gap too narrow, by a few tenths of an eV or, in the widest, by over 2 eV, so levels may lie further from one edge or both than is given, and one just inside the true gap may be missed.", "The remaining notes are on the crystal's structure and ground state.", "Learned potentials relaxed some other structures of this formula and put them higher, and DFT didn't calculate them, so one may still be lower."]}, "run_times": {"this_property": ["Our DFT code, r²SCAN single point (4 atoms, 108 k-points): 3 s on 4 vCPUs (Intel Xeon 6975P-C).", "Our DFT code, HSE06 single point (4 atoms, 64 k-points): 4 s on 16 vCPUs (AMD EPYC).", "Our DFT code, r²SCAN single point with band energies (4 atoms, 256 k-points, bands at 4 k-points): 4 s on 4 vCPUs (AMD EPYC 9R45).", "Our DFT code, r²SCAN DFPT Γ-point phonons, permittivity and Born charges with their ground state (4 atoms, 108 k-points, further k-points of its own for the field's response): 30 s on 4 vCPUs (Intel Xeon Platinum 8259CL).", "pydefect, finite-size charge corrections, 21 runs: 2 to 4 s each on 4 vCPUs, summing to 59 s.", "Its runs, timed or not, include those on the perfect crystal, and the semilocal search for the defect's structures."]}}